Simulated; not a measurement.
{"formula": "CsPb2VBr8", "space_group": "P-1", "property": "magnetic ground state among collinear orders", "method": {"name": "r²SCAN+U+rVV10 (U = 1 eV on V)", "program": "dft", "known_error": "On oxides and halides with a U in our tests, it told rightly whether a magnet has a net moment or is an antiferromagnet in 158 of 184, missed measured ordered moments by 0.3 μB on average, and gave an order to 10 of 11 that really have none. Its competing phases and elements may have used any of our builds. Put on one zero, their energies agreed within 0.13 meV per atom in nine of ten, but about one magnetic run in fifty ended in another state."}, "notes": ["The moments are spins alone, and a site's is that within a sphere whose radius is about 0.4 of its atom's shortest bond.", "The values with spin–orbit coupling rest on a further run, with no atom moved and the spins started along c. All the others leave it out.", "In our tests on five chlorides and bromides, the gap in r²SCAN with a U was up to 1.5 eV too narrow."], "caution": "Some of these results are doubtful; see the notes after them.", "structure": {"cell": {"a": 7.072, "b": 6.951, "c": 8.53, "alpha": 71.8, "beta": 91.42, "gamma": 92.22}, "sites": [["Cs", "1a", 0, 0, 0], ["Pb", "2i", 0.4537, 0.4789, 0.2621], ["V", "1g", 0, 0.5, 0.5], ["Br", "2i", 0.0376, 0.4334, 0.219], ["Br", "2i", 0.2541, 0.7783, 0.4187], ["Br", "2i", 0.2462, 0.2391, 0.6215], ["Br", "2i", 0.4769, 0.7835, 0.9409]], "relaxed_in": "r²SCAN+U+rVV10 (U = 1 eV on V)", "starting_structure": "a calculated one from the Alexandria database"}, "values": {"magnetic_order": "antiferromagnetic", "kind_of_order_is_decided_in_this_method": false, "net_moment_μB_per_formula_unit": 0.0, "site_moments_μB": {"V": [1.85, -1.85]}, "with_spin_orbit": {"sizes_of_spin_moments_μB": {"V": 1.85}}, "without_it_on_the_same_k_points": {"sizes_of_spin_moments_μB": {"V": 1.85}}, "list_of_orders": [{"order": "the ground state's order (spins opposed in none of the V–V pairs at 6.95 Å, all at 7.07 Å and none at 8.53 Å)", "energy_meV_per_magnetic_atom": -0.4}, {"order": "spins opposed in none of the V–V pairs at 6.95 Å, all at 7.07 Å and all at 8.53 Å", "energy_meV_per_magnetic_atom": -0.3}, {"order": "spins opposed in all of the V–V pairs at 6.95 Å, all at 7.07 Å and none at 8.53 Å", "energy_meV_per_magnetic_atom": -0.1}, {"order": "spins opposed in all of the V–V pairs at 6.95 Å, all at 7.07 Å and all at 8.53 Å", "energy_meV_per_magnetic_atom": -0.1}, {"order": "parallel spins", "energy_meV_per_magnetic_atom": 0}]}, "ground_state": {"method": "r²SCAN+U+rVV10", "program": "dft", "energy_above_hull_meV_per_atom": 26}, "notes_on_the_results": {"notes": ["By their coarse meshes of k-points, the list's energies can be several meV off.", "The lowest orders that were compared lie within 1 meV per magnetic atom of each other, so in this method the crystal would order only below about 10 K, if at all, unless other pairs of spins couple more strongly.", "The magnetic order is undecided, since the lowest states are too close to rank with confidence. One of them has a net moment of 2.0 μB per formula unit, and the values are for another. Spins are parallel out to 6.95 Å, and opposed in all of the V–V pairs at 7.07 Å and in none at 8.53 Å. The spins form alternating (100) layers, 7.1 Å apart. With its spins parallel, the net moment is 2.00 μB per formula unit, which counts the spin outside the spheres too.", "This is the lowest state found from 13 collinear starts. The list's distances and energies, per V, are from rougher runs with fewer k-points, on the structure relaxed from parallel spins. With the full k-points, and relaxed only where that promised a gain, this state lies 0.3 meV per V below parallel spins. Relaxing this order promised next to no gain, so its structure is the one to which the parallel start relaxed. The gap depends on the order: in r²SCAN+U+rVV10 and on the same k-points, another state, with a net moment of 2.0 μB per formula unit, has a gap that is 0.17 eV narrower. The list leaves out further states, from 0.0 up.", "The electrons with a U may settle in several states, and this is the lowest that a search found in this cell."]}}